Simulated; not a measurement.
{"formula": "SrLaPt2As2", "space_group": "P-3m1", "property": "Bader charges", "method": {"name": "r²SCAN, with Bader's analysis of the density", "program": "our DFT code", "known_error": "In our tests on over 100 crystals, our DFT code's and VASP's mean charges of an element differed by 0.01 e in the median, and by about 0.3 e at most, in perchlorates, where our DFT code's match a calculation with all the electrons."}, "notes": ["A Bader charge is not an oxidation state: in a salt it's usually smaller, and in an alloy it also counts how the atoms share the space.", "Our own script averages the atoms' charges, and gives any maximum of the density on a bond between two like atoms of a non-metal or metalloid to those atoms.", "Electrons between the atoms, as in an electride, count as an atom's unless the density has a maximum there.", "The values leave out spin–orbit coupling."], "values": {"mean_charges_e": {"Sr": 1.46, "La": 1.73, "Pt": -0.98, "As": -0.61}, "mean_basin_volumes_Å3": {"Sr": 18.6, "La": 20.9, "Pt": 26.2, "As": 23.5}}, "structure": {"cell": {"a": 4.32, "c": 8.593}, "sites": [["Sr", "1a", 0, 0, 0], ["La", "1b", 0, 0, 0.5], ["Pt", "2d", "1/3", "2/3", 0.2592], ["As", "2d", "1/3", "2/3", 0.7429]], "relaxed_in": "r²SCAN", "starting_structure": "a calculated one from the Alexandria database"}, "ground_state": {"method": "r²SCAN", "program": "our DFT code", "energy_above_hull_meV_per_atom": 0, "magnetic_order": "none"}, "run_times": {"this_property": ["Our DFT code, r²SCAN single point with Bader charges (6 atoms, 882 k-points): 19 s on 4 vCPUs (AMD EPYC)."]}}